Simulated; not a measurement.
{"formula": "K3CaV2O8", "space_group": "C2/m", "property": "magnetic ground state among collinear orders", "method": {"name": "r²SCAN", "program": "dft", "known_error": "On insulators without a U in our tests, it told rightly whether a magnet has a net moment or is an antiferromagnet in 124 of 135, missed measured ordered moments by 0.4 μB on average, and gave an order to 9 of 22 that really have none. Its competing phases and elements may have used any of our builds. Put on one zero, their energies agreed within 0.13 meV per atom in nine of ten, but about one magnetic run in fifty ended in another state."}, "notes": ["The moments are spins alone, and a site's is that within a sphere whose radius is about 0.4 of its atom's shortest bond.", "A label such as O2 counts that element's sites, in the structure's order.", "Where the moments lie on non-metals, the gap in r²SCAN can be far narrower than a hybrid functional's."], "caution": "Some of these results are doubtful; see the notes after them.", "values": {"magnetic_order": "antiferromagnetic", "kind_of_order_is_decided_in_this_method": false, "net_moment_μB_per_formula_unit": 0.0, "site_moments_μB": {"V": [0.03, -0.03], "O2": [0.4, -0.4], "O1": [0.05, -0.05]}, "list_of_orders_from_another_structure_or_filling": [{"order": "parallel spins (0.2 μB on O)", "energy_meV_per_magnetic_atom": 0}, {"order": "spins opposed in none of the O–O pairs at 3.42 Å, none at 6.84 Å and all at 7.59 Å (0.2 μB on O)", "energy_meV_per_magnetic_atom": 9.3}, {"order": "spins opposed in 1/3 of the O–O pairs at 3.42 Å, 2/3 at 6.84 Å and all at 7.59 Å (0.2 μB on O)", "energy_meV_per_magnetic_atom": 9.9}, {"order": "spins opposed in 1/3 of the O–O pairs at 3.42 Å, all at 6.84 Å and all at 7.59 Å (0.2 μB on O)", "energy_meV_per_magnetic_atom": 12.6}, {"order": "the ground state's order (spins opposed in 2/3 of the O–O pairs at 3.42 Å, none at 6.84 Å and all at 7.59 Å)", "energy_meV_per_magnetic_atom": 14.7}, {"order": "spins opposed in all of the O–O pairs at 3.42 Å, all at 6.84 Å and all at 7.59 Å (0.2 μB on O)", "energy_meV_per_magnetic_atom": 19.0}]}, "structure": {"cell": {"a": 10.201, "b": 5.901, "c": 7.507, "beta": 96.76}, "sites": [["K", "2a", 0, 0, 0], ["K", "4i", 0.3298, 0, 0.3258], ["Ca", "2c", 0, 0, 0.5], ["V", "4i", 0.3466, 0, 0.7687], ["O", "4i", 0.1796, 0, 0.7277], ["O", "4i", 0.3901, 0, 0.0008], ["O", "8j", 0.0951, 0.2653, 0.3283]], "relaxed_in": "r²SCAN", "starting_structure": "a calculated one from the Alexandria database"}, "ground_state": {"method": "r²SCAN", "program": "dft", "energy_above_hull_meV_per_atom": 50}, "notes_on_the_results": {"notes": ["By their coarse meshes of k-points, the list's energies can be several meV off.", "The runs in the list of orders had another structure, spin state or filling of the orbitals than the ground state, so their energies don't measure the coupling of its spins.", "The crystal's relaxation began in space group P-3m1 with 14 atoms in the primitive cell, and didn't keep that symmetry.", "The magnetic order is undecided, since the lowest states are too close to rank with confidence. One of them has a net moment of 1.0 μB per formula unit, and the values are for another. Spins are parallel out to 2.24 Å, and opposed in all of the O2–O2 pairs at 4.11 Å and in 2/3 at 5.90 Å.", "This is the lowest state found from ten collinear starts. The list's distances and energies, per magnetic atom, are from rougher runs with fewer k-points, on the structure to which parallel spins first relaxed. With the two compared states relaxed and with the full k-points, this state lies 0.2 meV per magnetic atom below parallel spins. The gap depends on the order: in r²SCAN and on the same k-points, another state, with a net moment of 1.0 μB per formula unit, has a gap that is 0.18 eV narrower. The list leaves out further states, from +12.8 up. The atoms that count as magnetic here are 1/4 of the O.", "This order ends lower than in the list, after a relaxation that strains the crystal by up to 7.1% and shifts atoms by up to 0.59 Å.", "Parallel spins gain 162 meV per magnetic atom by a distortion that changes the crystal's symmetry, to which an opposed order led, and the comparison allows for that."]}}